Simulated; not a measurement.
{"formula": "CeFe4P12", "space_group": "Im-3", "property": "relaxed structure and ground state", "method": {"name": "OFR2", "program": "VASP 6.6.1", "in_general": "The crystal is relaxed with density functional theory in VASP, a plane-wave PAW code, using OFR2, a meta-GGA functional that takes the density's Laplacian in place of the orbitals' kinetic energy, with spin. DFT starts from a learned potential's guess (PET-MAD or PET-OMat) where that lies near the starting structure, and from the starting structure too where the guess goes far. A few collinear magnetic orders are tried wherever a moment survives, and the relaxation keeps the starting symmetry unless such an order lowers it. All this is at 0 K, for perfectly ordered crystals, without zero-point energy, spin–orbit coupling, a Hubbard U or long-range dispersion forces. VASP gives the energies, forces and stresses, and our own optimiser moves the atoms and the cell, with the stress corrected for the finite cutoff. In our tests 14 of 17 magnets with up to four atoms gave a result, for 4 to 38 core-hours each, and most larger ones hadn't after three hours on 16 CPUs. Its stress missed its energy's slope by enough to move the volumes of elemental H, Mn and Fe by 4 to 5%, and its forces on Zr were noisy by up to 0.08 eV/Å. Two elements that it doesn't take here converged in it to energies that seem too low by over 0.1 eV per atom, and a compound could do the same.", "caveats": ["In our tests this functional took one or more elements, which it isn't run on, to energies that seem too low by over 0.1 eV per atom. A compound could do the same."]}, "values": {"volume_Å3_per_atom": 13.72, "density_g_per_cm3": 5.23, "formation_energy_eV_per_atom": -0.683, "band_gap_eV": 0.48, "least_direct_gap_eV": 0.51, "magnetic_order": "none"}, "structure": {"cell": {"a": 7.756}, "sites": [["Ce", "2a", 0, 0, 0], ["Fe", "8c", 0.25, 0.25, 0.25], ["P", "24g", 0, 0.1514, 0.3505]], "relaxed_in": "OFR2", "starting_structure": "a calculated one from the Materials Project", "before_relaxation": {"space_group": "Im-3", "cell": {"a": 7.751}, "sites": [["Ce", "2a", 0, 0, 0], ["Fe", "8c", 0.25, 0.25, 0.25], ["P", "24g", 0, 0.1509, 0.3515]]}}, "notes_on_the_results": {"notes": ["Relaxed CeFe₄P₁₂: space group Im-3, 17 atoms in the primitive cell, 13.72 Å³ per atom, 5.23 g/cm³", "Neighbours: Ce has 12 P at 2.96 Å and 8 Fe at 3.36 Å [distorted CeP₁₂ icosahedron]. Fe has 6 P at 2.23 Å and 2 Ce at 3.36 Å [FeP₆ octahedron, angles 83 to 97°]. P has 2 Fe at 2.23 Å, 2 P at 2.32 and 2.35 Å and 1 Ce at 2.96 Å. The shortest Fe–Fe distance is 3.88 Å.", "Formation energy: −0.683 eV per atom, from fcc Ce (space group Fm-3m), ferromagnetic bcc Fe (space group Im-3m) and black P (space group Cmce; measured enthalpies usually start from red P or else from white P, which lies higher).", "Ce's 4f electrons are in the valence. Functionals often place such levels poorly, and we haven't tested OFR2 on them.", "Magnetism: no moments. No lower state came from starting with parallel or opposed spins.", "Band gap (OFR2): 0.48 eV, indirect, from Γ to a point near k = (0.44, 0, 0.31). The least direct gap is 0.51 eV, at Γ. Here k is in the reciprocal axes of the conventional cell."]}, "run_times": {"this_calculation": ["VASP, OFR2 single point, 6 runs (17 atoms): from 5.1 min (32 k-points, light settings) to 1.8 h (5×5×5 k-mesh, spin-polarised, light settings) on 4 vCPUs (AMD EPYC), summing to 2.5 h.", "VASP, OFR2 single point, 3 runs (spin-polarised, light settings): from 6.1 min (17 atoms, 5×5×5 k-mesh) to 30 min (34 atoms, 54 k-points) on 16 vCPUs, summing to 65 min.", "The learned potential PET-OMat, finite-difference Hessian to precondition DFT's relaxation (17 atoms): 11 s on 4 vCPUs (Intel Xeon).", "VASP, OFR2 relaxation (17 atoms, 4×4×4 k-mesh, 3 steps): 14 min on 16 vCPUs (AMD EPYC).", "VASP, OFR2 single point with band energies (17 atoms, 5×5×5 k-mesh, bands at 71 k-points): 6.0 min on 16 vCPUs (AMD EPYC).", "Together these used 33 vCPU-hours."]}}